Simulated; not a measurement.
{"material": "amorphous Ti₇₅Bi₂₅ oxide", "nominal_atomic_percent": {"Bi": 8.7, "O": 65.22, "Ti": 26.09}, "how_its_cells_were_made": "The learned potential PET-MAD-S 1.6 cooled 6 melts of about 100 atoms (starting temperature 3200 to 3700 K) at 70 to 240 K/ps, with its pressure corrected to DFT's, to 45% of their starting temperature, and then to 300 K in a few ps. VASP, in r²SCAN+rVV10 without spin, then relaxed each glass's atoms and volume at 0 K. Springs kept the hot anions from pairing. So fast a quench leaves more disorder than a real glass has, and the composition may really crystallise or unmix.", "cells": 6, "density": {"method": "The volume that VASP's r²SCAN+rVV10 gave after the learned potential's quench.", "known_error": "It was 4% from the measured density (root mean square) in 45 oxide glasses and dense films.", "g_per_cm3": 5.44}, "thermal_conductivity": {"method": "Calculated by the harmonic theory of Allen and Feldman, in r²SCAN+rVV10 without spin, by our plane-wave PAW DFT code. That relaxed each cell's atoms again at its volume, to 0.003 eV/Å, and found its force constants by perturbation theory, at 500 eV and Γ. They were interpolated to 4×4×4 wavevectors, with the long-ranged forces of the Born charges. A mode's diffusivity sums its couplings to the others by the heat flux, and we gave that sum's delta function a Gaussian's standard deviation of 1.1 to 1.2 meV, which is four spacings of the lower half of the modes. The modes have Bose–Einstein statistics, and the structure is frozen at every temperature. Anharmonicity, the long free paths of sound waves, any electrons' heat and a film's interfaces are left out.", "known_error": "It usually reads low, and it failed its check on films. For about 55 bulk oxide glasses at room temperature, it gave a median 0.8 of the measured value, and 0.65 to 1.1 for eight in ten. About a quarter of those were measured as diffusivities, which we multiplied by our own heat capacities. For 19 oxide and nitride films the median was 0.8 too, but that range was 0.5 to 1.6, and it predicted the changes between one laboratory's films no better than assuming none. In–Zn and In–Ga–Zn oxides read 0.45 to 0.75, and no oxide of Hf or Zr could be checked. Other temperatures are nearly unchecked, and the cold values can be much lower still, as Si₃N₄'s was at 100 K.", "numerical_tests": "In tests on three to fourteen oxide cells each, other k-points, a higher cutoff or HSE06 moved the value at 300 K by under 2%. Twice the atoms moved Al₂O₃'s by 2%, and SiO₂'s by −1 ± 8%. VASP's force constants, with our own sum, agreed within 3% in two cells.", "at_300_k_w_per_m_k": 0.944, "its_standard_error_over_the_cells": 0.01, "by_cell_at_300_k_w_per_m_k": {"1": 0.959, "2": 0.947, "3": 0.956, "4": 0.876, "5": 0.957, "6": 0.966}, "thermal_diffusivity_at_300_k_mm2_per_s": 0.378, "by_temperature_w_per_m_k": {"100 K": 0.413, "150 K": 0.614, "200 K": 0.762, "250 K": 0.868, "300 K": 0.944, "400 K": 1.04, "500 K": 1.09, "600 K": 1.12}}, "minimum_thermal_conductivity": {"method": "Cahill and Pohl's formula, for comparison, with the speeds of sound from Voigt's averages of VASP's r²SCAN+rVV10 elastic constants. For those a learned potential proposed how the ions follow a strain.", "known_error": "For about 75 oxides and nitrides, the value at 300 K was a median 1.0 times the measured one, and 0.7 to 1.6 for eight in ten. Such cells' Young's moduli average about a fifth under the measured ones, so the speeds are probably a tenth low.", "longitudinal_and_transverse_speeds_km_per_s": [4.93, 2.64], "at_300_k_w_per_m_k": 0.94, "at_high_temperature_w_per_m_k": 1.1}, "thermodynamics": {"method": "Our harmonic sums over the same r²SCAN+rVV10 modes of our DFT code, at constant volume.", "known_error": "They weren't checked against measurements. They leave out anharmonicity, expansion, the glass transition and the configurational entropy.", "heat_capacity_j_per_g_k": {"100 K": 0.186, "150 K": 0.284, "200 K": 0.36, "250 K": 0.417, "300 K": 0.459, "400 K": 0.512, "500 K": 0.542, "600 K": 0.56}, "vibrational_entropy_at_300_k_j_per_k_and_mole_of_atoms": 19.9, "zero_point_energy_mev_per_atom": 68.6}, "vibrations": {"method": "Our sums over the same harmonic r²SCAN+rVV10 modes and Allen–Feldman diffusivities of our DFT code, with the cells pooled. A participation ratio is 1 where all atoms share a mode's energy equally.", "known_error": "They weren't checked against measurements. In four cells of various glasses, VASP's wavenumbers agreed within about 5 cm⁻¹ (root mean square). So small a cell describes the lowest band poorly, and overstates a localised mode's participation ratio.", "columns": ["per cent of the modes", "their mean diffusivity in mm²/s", "per cent of the conductivity at 300 K", "their mean participation ratio at Γ", "per cent of the infrared intensity at Γ, by the Born charges of every cell"], "by_wavenumber_per_cm": {"0 to 50": [2.5, 0.556, 4.9, 0.09, 0.4], "50 to 100": [7.7, 0.336, 8.9, 0.15, 1.7], "100 to 150": [7.2, 0.426, 10.5, 0.39, 3.0], "150 to 200": [8.1, 0.439, 11.8, 0.45, 4.3], "200 to 250": [9.0, 0.422, 12.1, 0.44, 6.3], "250 to 300": [8.7, 0.411, 10.9, 0.45, 9.6], "300 to 350": [8.1, 0.391, 9.1, 0.45, 9.4], "350 to 400": [7.6, 0.371, 7.6, 0.43, 10.1], "400 to 450": [7.4, 0.333, 6.1, 0.41, 10.6], "450 to 500": [6.8, 0.297, 4.7, 0.38, 9.7], "500 to 550": [5.8, 0.299, 3.7, 0.33, 9.3], "550 to 600": [5.1, 0.312, 3.1, 0.33, 9.0], "600 to 650": [4.2, 0.3, 2.2, 0.31, 6.2], "650 to 700": [2.5, 0.344, 1.4, 0.29, 3.0], "700 to 750": [2.7, 0.319, 1.2, 0.28, 2.9], "750 to 800": [2.8, 0.303, 1.0, 0.25, 2.1], "800 to 850": [2.3, 0.289, 0.7, 0.18, 1.3], "850 to 900": [1.3, 0.158, 0.2, 0.1, 0.8], "900 to 950": [0.3, 0.157, 0.0, 0.04, 0.4]}}, "dielectric_response": {"method": "Perturbation theory in r²SCAN+rVV10 by our DFT code, on a shifted 2×2×2 mesh, with the ions' part from the harmonic modes at Γ. One soft mode can dominate that part in a cell, so these are medians over every cell.", "known_error": "These weren't themselves checked against measurements. In 356 oxide cells both constants were a median 2% above those of a method in VASP, whose static constant erred by about 25% against measured oxides. That one was 1.6 to 1.8 times too high for five of nine films with much La or Zr, and only 0.4 to 0.6 of the four highest measured constants, those of Nb₂O₅, SrTa₂O₆, LaLuO₃ and a bismuth borate.", "electronic_dielectric_constant": 5.61, "static_dielectric_constant": 40.3, "mean_born_charges_e": {"Bi": 4.66, "O": -2.74, "Ti": 5.3}}, "notes_on_the_results": {"remarks": ["1 of the 6 melts showed Bragg peaks at first, and ended amorphous only when cooled again, faster."]}, "run_times": ["r²SCAN+rVV10 relaxation, perturbation theory with a field and Allen–Feldman sums in our DFT code, 6 runs (98 to 103 atoms): 532 to 751 s each on 16 vCPUs (AMD EPYC)."]}